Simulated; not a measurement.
{"formula": "Ti2GaN", "space_group": "P6_3/mmc", "property": "pair of antisites", "of": {"defect": "Ga and Ti on each other's sites", "charge": 0}, "method": {"name": "r²SCAN supercell, relaxed in a fixed cell", "program": "dft", "known_error": "It wasn't checked against measurement; in seven tests a larger cell changed it by up to 0.34 eV, and may change it by more where the two atoms aren't neighbours or leave their sites."}, "notes": ["Two nearby atoms of unlike elements, from among Ga and Ti, were exchanged in a supercell of 96 atoms that repeats every 10.4 Å, and all atoms were relaxed in the fixed cell."], "structure": {"cell": {"a": 2.997, "c": 13.263}, "sites": [["Ti", "4f", "1/3", "2/3", 0.5869], ["Ga", "2c", "1/3", "2/3", 0.25], ["N", "2a", 0, 0, 0]], "relaxed_in": "r²SCAN", "starting_structure": "a calculated one from the Materials Project"}, "values": {"energy_to_exchange_two_nearby_atoms_eV": 4.08}, "ground_state": {"method": "r²SCAN", "program": "dft", "energy_above_hull_meV_per_atom": 0, "magnetic_order": "none"}, "notes_on_the_results": {"notes": ["The pair is Ga–Ti (2.77 Å), whose exchange takes 4.08 eV.", "The mean distance to the atoms that were nearest to each site goes from 2.88 to 2.85 Å with Ti on Ga's site and from 2.08 to 2.30 Å with Ga on Ti's site.", "The exchanged atoms' moments: Ti +0.5 μB, against +0.0 on its own site. Each is counted in a sphere whose size follows the atom's shortest bond, so part of a change can come from that. It has a moment of 1.12 μB.", "A learned potential (PET-OMat) gave DFT its first guess, and found no other low minimum by pushing the atoms around this pair, leaving aside any in which it goes back."]}, "run_times": {"this_property": ["The learned potential PET-OMat, relaxations of a supercell with an antisite pair (96 atoms, 1 defect position): 38 s on 16 vCPUs (AMD EPYC).", "r²SCAN relaxation in a fixed cell, 3 runs (96 atoms, 18 k-points): from 9.7 min (5 steps) to 31 min (spin-polarised, 3 steps) on 16 vCPUs, summing to 57 min.", "r²SCAN single point (96 atoms, 18 k-points, spin-polarised): 7.4 min on 16 vCPUs (AMD EPYC).", "r²SCAN single point, 2 runs (8 atoms): 5 s (216 k-points) and 20 s (2,160 k-points) on 4 vCPUs.", "r²SCAN single point (96 atoms, 180 k-points, spin-polarised): 3.9 h on 32 vCPUs (AMD EPYC).", "Together these used 141 vCPU-hours.", "Its runs, timed or not, include those on the perfect crystal."]}}